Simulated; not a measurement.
{"formula": "LiMnF4", "space_group": "I4_1md", "property": "refractive index and optical absorption", "method": {"name": "r²SCAN+U by independent particles, moved to HSE06's gap, without excitons, local fields, phonons or spin–orbit coupling", "program": "dft", "known_error": "We have no test on magnets, and in our tests on 54 other crystals with direct gaps over 1.2 eV, it missed the refractive index measured below the gap by 3% on average."}, "notes": ["In a magnet one shift for all transitions is crude, and those within an ion's own shell, which colour many such crystals, are missing.", "The onsets share the error of HSE06's gap. In our tests on 44 magnetic insulators of 3d metals, HSE06 missed the measured gap, mostly an edge of absorption, by 0.7 eV on average, and was usually too wide.", "Coordinates of k are in the reciprocal axes of the conventional cell.", "The remaining notes are on the crystal's structure and ground state.", "In our tests on five chlorides and bromides, the gap in r²SCAN with a U was up to 1.5 eV too narrow. We have tested no fluoride, whose gap may be several eV too narrow.", "r²SCAN+U can choose the wrong magnetic order, or give one to a crystal that really has none."], "values": {"refractive_index_at_long_wavelengths": 1.55, "electronic_permittivity": 2.41, "refractive_index_at_589_nm": 1.58, "refractive_index_at_589_nm_by_polarisation": {"across c": 1.55, "along c": 1.63}, "birefringence_at_long_wavelengths": 0.077, "birefringence_at_589_nm": 0.079, "abbe_number": 27, "onset_of_direct_absorption_at_1_per_μm_eV": 4.01, "onset_above_band_gap_eV": 0.13, "onset_of_direct_absorption_at_10_per_μm_eV": 4.09, "direct_absorption_at_589_nm_per_μm": 0, "efficiency_of_an_ideal_solar_cell_0.5_μm_thick_by_direct_absorption_percent": 0.0}, "structure": {"cell": {"a": 6.76, "c": 5.84}, "sites": [["Li", "4a", 0, 0, 0], ["Mn", "4a", 0, 0, 0.4859], ["F", "8b", 0, 0.1837, 0.7265], ["F", "8b", 0, 0.1898, 0.2599]], "relaxed_in": "r²SCAN+U (U = 1.7 eV on Mn)", "starting_structure": "a calculated one from the Alexandria database"}, "ground_state": {"method": "r²SCAN+U", "program": "dft", "energy_above_hull_meV_per_atom": 0, "magnetic_order": "ferromagnetic"}, "notes_on_the_results": {"notes": ["Every transition is moved up by 1.84 eV, which makes the least direct gap 4.01 eV, as in HSE06. The band gap in HSE06 is 3.88 eV, and without phonons nothing is absorbed between the two.", "The transition across r²SCAN+U's least direct gap, at a point near k = (0, 0, 0.2), is weak: its Kane energy 2|p|²/m is 0.23 eV, as a mean over polarisations (0.34 across c and 0.00 along c). That is summed over the 2 transitions within about 0.03 eV of the lowest. No transition at that point up to 3.0 eV higher has a mean Kane energy of 1 eV. But absorption is strong just above that gap, so the transition across the least direct gap doesn't describe the edge.", "The polarisations' onsets lie close together: their spread, from where one reaches 1 per μm to where all do, is 0.02 eV.", "Up to 11 eV, the mean ε₂, smoothed by 0.1 eV, has 7 peaks, of which the lowest in energy and the most prominent are 1.1 at 4.2 eV, 1.3 at 4.7 eV, 1.8 at 7.4 eV and 2.1 at 8.3 eV."]}, "run_times": {"this_property": ["HSE06 single point with band energies (12 atoms, 45 k-points, bands at 6 k-points, spin-polarised): 42 s on 16 vCPUs (Intel Xeon).", "r²SCAN+U single point with independent-particle optics (12 atoms, 384 k-points, 92 bands, k·p interpolation between the k-points, spin-polarised): 2.5 min on 4 vCPUs (Intel Xeon).", "r²SCAN+U single point with independent-particle optics (12 atoms, 384 k-points, 1 k-point for the optics, 27 empty bands, spin-polarised): 2.1 min on 4 vCPUs (Intel Xeon).", "Together these used 30 vCPU-minutes."]}}